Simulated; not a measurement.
{"formula": "YNiO3", "space_group": "Pnma", "property": "barrier to an atom's migration", "of": {"atom": "O", "mechanism": "vacancy", "path": "the easiest that leads in all three directions"}, "method": {"name": "r²SCAN+U (U = 2.4 eV on Ni) in a supercell, on paths from nudged elastic bands in the learned potential PET-OMat", "program": "The DFT code, with UPET 0.3.1 and ASE 3.30 for the paths"}, "notes": ["The barrier is the least energy, above the lowest form of one isolated vacancy, at which the hops that were found join into one network in three directions. The energy to make the vacancy, its binding to other defects, and zero-point motion are left out.", "The supercell has 80 atoms and repeats every 10.4 Å, with the crystal's lattice held. The vacancy is neutral, since the crystal comes out as a metal. If the real one has a gap, its vacancy may be charged, and have another barrier.", "The potential's own figures and the size corrections come from structures that the learned potential PET-OMat relaxed and DFT didn't. The potential was trained on PBE.", "Each energy has its own size correction, for the strain between the defect and its periodic copies, which the potential finds in a cell of 320 atoms.", "An element's sites are numbered in the order in which the structure lists them.", "The search follows a limited number of forms and hops, and can miss a lower path.", "Fixed settings of the search for hops, unless a run says otherwise: BFGS relaxes the defect's forms to 0.015 eV/Å or for 150 steps, whichever comes first. Each hop is first relaxed halfway along, in up to 5 of the roomiest ways past the atoms in between. Only hops that may bear on a barrier, and a few more, get a band, by one of those ways. Another way gets one only if its middle lies below that band's top, so a lower way can be missed. A band starts with 5 to 9 images between its ends, and has springs of 1 eV/Å² and the improved tangent. FIRE moves it to 0.3 eV/Å or for 25 steps, and then, with its top image climbing and looser limits for the others, to 0.04 eV/Å or for 80 steps. A band that passes a resting place is split there. A top image that hasn't settled is then moved on its own, by BFGS. A hop is given up if its ends relax to other places, if over 0.12 eV/Å is left on its top image, or if an atom jumps over 2.2 Å between images. In a larger cell BFGS relaxes each form and saddle to 0.01 eV/Å or for 110 steps, with a saddle kept from moving along its band. Any band still running 120 minutes into the search is stopped, and so is any relaxation at 180 minutes.", "Fixed settings of DFT's correction of a hop: it takes up to 10 quasi-Newton steps, which start from the potential's force constants and move no atom over 0.2 Å. They end once the next is predicted to change the energy by under 0.02 eV, or 0.06 after the last that is allowed, and that change is added. A saddle whose first forces reach 0.15 eV/Å (rms) is also tested by a step off it, if any step is left.", "The remaining notes are on the crystal's structure and ground state.", "r²SCAN+U can choose the wrong magnetic order, or give one to a crystal that really has none."], "caution": "Some of these results are doubtful; see the notes after them.", "structure": {"cell": {"a": 5.532, "b": 7.405, "c": 5.182}, "sites": [["Y", "4c", 0.0742, 0.25, 0.4807], ["Ni", "4a", 0, 0, 0], ["O", "4c", 0.4717, 0.25, 0.5997], ["O", "8d", 0.1953, 0.5501, 0.6966]], "relaxed_in": "r²SCAN+U (U = 2.4 eV on Ni)", "starting_structure": "a calculated one from the Materials Project"}, "values": {"barrier_in_all_three_directions_eV": 1.01, "hops_calculated_in_DFT": [{"between": "O1 and O2", "length_Å": 2.72, "saddle_above_the_lowest_form_eV": 0.85}, {"between": "O2 and O2", "length_Å": 2.76, "saddle_above_the_lowest_form_eV": 0.87}, {"between": "O1 and O2", "length_Å": 2.74, "saddle_above_the_lowest_form_eV": 0.93}, {"between": "O1 and O2", "length_Å": 2.82, "saddle_above_the_lowest_form_eV": 1.01}, {"between": "O2 and O2", "length_Å": 2.82, "direction": "in the ac plane", "saddle_above_the_lowest_form_eV": 1.14}], "energy_above_the_lowest_form_eV": {"O1": 0.0, "O2": 0.01}, "neighbours_of_the_moving_atom": {"at_the_limiting_saddle": "1 Ni at 1.79 Å and 2 Y at 2.29 to 2.34 Å", "nearest_other_atom_there": "O at 2.41 Å", "nearest_Ni_there_had_they_not_moved": "1.71 Å", "nearest_Ni_when_it_is_on_its_lattice_site": "2 at 1.94 to 2.00 Å"}, "size_correction_in_the_barrier_eV": -0.02, "by_the_learned_potential_alone": {"barrier_in_all_three_directions_eV": 1.07, "energies_along_the_limiting_hop_without_size_correction_eV": [0.11, 0.42, 0.92, 1.12, 0.75, 0.25, 0.0], "limiting_hop_bows_by_Å": 0.4}}, "ground_state": {"method": "r²SCAN+U", "program": "dft", "energy_above_hull_meV_per_atom": 0, "magnetic_order": "ferromagnetic"}, "notes_on_the_results": {"notes": ["As the potential relaxes it, without DFT, the vacancy is lowest at O2. It is 0.10 eV higher at O1.", "The potential's figures are counted from its own lowest form, which it puts 0.10 eV below the one that is lowest in r²SCAN+U.", "The supercell's net moment is 18.0 μB with the vacancy at rest, and 18.0 at the saddle. Each was started from one pattern of spins, and other states of the spins or orbitals, which weren't searched, could shift the barrier. With a U and so small a gap there are many such states, so the two cells may have ended in unlike ones.", "On the potential's vacancy and saddle, r²SCAN+U found forces of 0.09 eV/Å (rms). Relaxing them in r²SCAN+U moved atoms by up to 0.07 Å. That took 1 step for the vacancy and 4 steps for the saddle.", "Of 12 candidate hops, the potential has a finished band for 9. With no correction for the cell's size, it has the limiting hop's top at 1.12 eV. The lowest hops that this calculation left to the potential are one from O2 to O2, of 2.96 Å along b, with its top at 1.06 eV; one from O1 to O2, of 2.75 Å, at 1.44 eV; one from O2 to O2, of 3.06 Å, at 1.45 eV. Those with no finished band include one from O1 to O2, of 3.55 Å, whose roughly relaxed middle lies at 3.15 eV.", "The easiest path, which crosses the crystal in the bc plane, takes 0.87 eV, by a calculation that rests partly on structures which only the potential relaxed.", "To the potential this lattice is squeezed, with a mean pressure of 4.8 GPa, which can shift its own values. PET-OMat learned the oxides and fluorides of Ni with a Hubbard U. PET-OMat takes no spins as input, and learned mostly from parallel ones.", "In the supercell the potential has 0.89 eV for the saddle that limits its own easiest path, and on the same structures, with no atom moved, a second potential, MACE-MPA-0, has 0.87 eV.", "The remaining notes are on the crystal's structure and ground state.", "The crystal comes out as a metal with its U, which suits insulators: a U favours moments, and an order of charges or orbitals that would open a gap can be missed."]}, "run_times": {"this_property": ["The learned potential PET-OMat, relaxations and nudged elastic bands for a vacancy's hops, then single points of the smaller cell in MACE-MPA-0 (79 atoms, at least 9 paths, minima and saddles relaxed again with 319 atoms): 3.3 min on 16 vCPUs (AMD EPYC).", "The learned potential PET-OMat, finite-difference Hessian to precondition DFT's steps, 7 runs (79 atoms): 37 to 69 s each on 4 vCPUs, summing to 6.3 min.", "r²SCAN+U single point, 17 runs (79 atoms, 72 k-points, spin-polarised): 4.7 to 11 min each on 16 vCPUs (AMD EPYC), summing to 2.3 h.", "Together these used 38 vCPU-hours."]}}